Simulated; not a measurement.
{"material": "amorphous Sb₁₆S₈₄", "nominal_atomic_percent": {"S": 84.0, "Sb": 16.0}, "how_its_cells_were_made": "A learned potential (a NEP) cooled 6 melts of about 100 atoms (starting temperature 1200 K) at 0.7 K/ps, under 0.3 GPa, and another, PET-MAD, annealed them. VASP, in r²SCAN+rVV10 without spin, then relaxed each glass's atoms and volume at 0 K. The melts were cooled under a load, which was chosen to bring six trial glasses near their measured densities. So fast a quench leaves more disorder than a real glass has, and the composition may really crystallise or unmix.", "cell": "Number 1 of 6. One cell's values scatter about the glass's.", "atoms_in_the_cell": {"S": 84, "Sb": 16}, "structure": {"method": "A learned potential's quench, last relaxed in r²SCAN+rVV10 by our DFT code.", "cubic_cell_side_angstrom": 13.895, "positions_angstrom": {"S": [[5.33, 10.88, 10.35], [9.56, 1.43, 6.95], [3.94, 10.32, 3.07], [4.47, 6.73, 4.51], [5.47, 13.15, 2.52], [12.92, 8.8, 6.45], [3.33, 4.79, 7.89], [1.16, 7.32, 12.37], [7.06, 0.41, 1.92], [1.78, 10.6, 10.49], [6.57, 4.81, 9.08], [8.23, 9.89, 12.24], [0.46, 3.89, 13.79], [7.49, 7.4, 5.55], [8.9, 2.53, 10.75], [12.98, 0.41, 1.58], [13.76, 5.37, 1.19], [3.61, 3.81, 6.12], [11.69, 11.06, 12.23], [7.02, 8.55, 2.07], [9.79, 5.14, 1.09], [4.7, 2.62, 13.65], [4.29, 9.45, 6.89], [9.76, 12.01, 8.82], [10.74, 6.15, 5.78], [11.53, 0.78, 6.95], [8.91, 7.49, 9.43], [5.65, 8.81, 9.97], [9.97, 9.69, 4.52], [12.85, 3.76, 12.38], [10.21, 5.88, 9.5], [12.28, 7.67, 2.89], [8.32, 12.53, 10.19], [5.44, 1.43, 7.76], [4.03, 11.45, 7.38], [13.42, 4.69, 10.65], [3.43, 0.58, 10.33], [10.07, 9.55, 0.96], [4.96, 1.81, 9.77], [6.53, 12.04, 9.22], [11.11, 3.55, 1.6], [0.42, 11.54, 7.65], [5.6, 8.05, 11.84], [13.24, 10.7, 13.34], [9.54, 8.78, 7.99], [12.95, 3.83, 7.34], [10.64, 10.18, 9.07], [7.21, 11.17, 13.48], [9.72, 13.08, 4.24], [8.01, 1.46, 12.22], [2.73, 6.82, 11.14], [10.41, 0.9, 3.4], [13.63, 5.72, 7.81], [2.81, 6.38, 3.44], [0.67, 2.56, 7.27], [2.17, 0.89, 3.34], [9.94, 5.56, 13.03], [5.07, 5.91, 8.22], [5.07, 6.05, 0.67], [0.49, 1.25, 8.87], [11.35, 7.08, 12.83], [9.42, 1.7, 13.73], [13.47, 12.65, 4.7], [3.55, 12.46, 5.66], [12.69, 4.34, 2.65], [4.91, 3.33, 3.2], [7.98, 4.31, 7.61], [4.14, 10.03, 1.03], [0.87, 0.46, 0.53], [1.73, 1.78, 10.41], [10.45, 12.52, 13.07], [10.57, 1.37, 10.32], [2.49, 8.49, 7.28], [2.11, 13.37, 1.79], [6.86, 10.77, 5.27], [0.28, 10.24, 9.26], [3.78, 1.79, 6.64], [8.28, 3.82, 4.05], [13.22, 12.79, 10.73], [3.19, 4.84, 11.46], [0.85, 12.26, 11.76], [7.58, 8.01, 12.59], [1.69, 7.85, 0.36], [2.23, 9.88, 0.38]], "Sb": [[3.4, 4.56, 1.68], [5.91, 13.0, 4.94], [11.4, 12.39, 5.98], [6.56, 2.82, 1.48], [13.65, 1.08, 3.89], [1.08, 9.92, 5.83], [6.72, 4.98, 5.58], [5.79, 8.86, 4.09], [13.12, 6.59, 5.41], [8.17, 10.75, 1.86], [5.44, 4.72, 12.54], [11.49, 0.83, 12.59], [11.68, 10.04, 2.77], [9.79, 7.31, 3.81], [12.22, 6.89, 10.52], [10.33, 2.83, 5.08]]}}, "density": {"method": "The volume that VASP's r²SCAN+rVV10 gave after the learned potential's quench.", "known_error": "It was about 4% under the measured density in 32 chalcogenide glasses and films.", "g_per_cm3": 2.87}, "thermal_conductivity": {"method": "Calculated by the harmonic theory of Allen and Feldman, in r²SCAN+rVV10 without spin, by our plane-wave PAW DFT code. That relaxed the cell's atoms again at its volume, to 0.003 eV/Å, and found its force constants by perturbation theory, at 300 eV and Γ. They were interpolated to 4×4×4 wavevectors, with the long-ranged forces of the Born charges. A mode's diffusivity sums its couplings to the others by the heat flux, and we gave that sum's delta function a Gaussian's standard deviation of 0.57 meV, which is four spacings of the lower half of the modes. The modes have Bose–Einstein statistics, and the structure is frozen at every temperature. Anharmonicity, the long free paths of sound waves, any electrons' heat and a film's interfaces are left out.", "known_error": "It usually reads low, and it failed its check on changes. For about 35 chalcogenide glasses and films at room temperature, it gave a median of about 0.75 of the measured value, and 0.6 to 1.15 for eight in ten. Most bulk selenides read about 0.7, as did Ge₂Sb₂Te₅, the best-measured film, while one laboratory's films and two Te-rich glasses mostly read high. It followed the changes among bulk Ge–Ga–Se glasses, but among like tellurides it did worse than assuming none. Other temperatures are unchecked, and many such glasses soften or crystallise below 600 K.", "cautions": ["Some of these results are doubtful; see the notes after them."], "at_300_k_w_per_m_k": 0.145, "along_x_y_and_z_at_300_k_w_per_m_k": [0.142, 0.154, 0.14], "by_temperature_w_per_m_k": {"100 K": 0.129, "150 K": 0.138, "200 K": 0.142, "250 K": 0.144, "300 K": 0.145, "400 K": 0.147, "500 K": 0.147, "600 K": 0.148}, "notes_on_the_results": {"cautions": ["In this cell, some interpolated modes away from Γ are imaginary, and are left out."]}}, "run_times": ["r²SCAN+rVV10 relaxation, perturbation theory with a field and Allen–Feldman sums in our DFT code (100 atoms): 676 s on 16 vCPUs (AMD EPYC)."]}